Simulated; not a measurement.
{"formula": "Cs3Hg2PaSe6", "space_group": "C2/m", "property": "orbital make-up of the electronic states", "method": {"name": "r²SCAN+rVV10, with Löwdin's projections of the states", "program": "our DFT code", "known_error": "In our tests on 61 crystals, our DFT code and VASP agreed within 0.05 eV on a centre and 1 point on a share nine times in ten, but another choice of orbitals often changes a share by 10 to 60% of itself, and typically moves a centre by 0.1 eV, or by 0.3 for an early metal's d and 0.7 for a metal's p."}, "notes": ["Our DFT code projects the states on free atoms' orbitals, made orthogonal by Löwdin's method, and our own script averages over energy, so counts and shares are approximate.", "A shell's centre is the mean energy of the middle 80% of its filled states, over all its element's atoms, and its marks are the means around their 10% and 90% points. Its count includes its share of the bonds, so a formally empty shell has one too.", "Energies are from the valence-band top, and states are counted down to −12 eV, or −17 for Cs 5p, Hg 5d, Pa 6d and Se 4p. A shell may have gaps between its marks, so its centre is a mean and needn't be a level. Weight in a distant band can pull a mark far out, and the centre too.", "In reality the 5f states of Pa are much changed by spin–orbit coupling and by correlation, which are left out, so their figures are only a rough guide.", "The shares of the highest filled and the lowest empty state are means over any states that are degenerate with them. Those within 0.3 eV can differ, since a flatter band nearby can outweigh that state.", "The rest of the states lies in shells that aren't named, such as most elements' outer s, or in no orbital, as between the atoms. Most metals' empty p shells aren't projected on, so their neighbours' counts and shares take in part of that weight.", "The empty d shell of Cs isn't projected on, so the other atoms' shares take in part of that weight.", "The d shell of Pa is wide enough to take in part of the neighbours' states, so its weight in the filled states can be too high.", "These states are calculated without spin–orbit coupling, which would split Cs 5p, Hg 5d and Se 4p.", "The remaining notes are on the crystal's structure and ground state.", "Few compounds of Pa have been made, so a missing competing phase is likelier than usual.", "The gap in r²SCAN+rVV10 is typically 20 to 30% too narrow, by our tests.", "With spin–orbit coupling a gap in r²SCAN+rVV10 is usually too narrow, so it needn't be nearer the real one than the gap without."], "structure": {"cell": {"a": 6.99, "b": 14.309, "c": 8.362, "beta": 104.03}, "sites": [["Cs", "2a", 0, 0, 0], ["Cs", "4g", 0, 0.3115, 0], ["Hg", "4h", 0, 0.1488, 0.5], ["Pa", "2d", 0, 0.5, 0.5], ["Se", "4i", 0.3234, 0, 0.7467], ["Se", "8j", 0.2474, 0.1467, 0.3286]], "relaxed_in": "r²SCAN+rVV10", "starting_structure": "a calculated one from the Alexandria database"}, "values": {"filled_shells": {"Cs 5p": {"electrons_per_atom": 6.0, "centre_eV": -8.29, "lower_mark_eV": -9.0, "upper_mark_eV": -7.8}, "Hg 5d": {"electrons_per_atom": 9.9, "centre_eV": -6.21, "lower_mark_eV": -6.6, "upper_mark_eV": -5.7}, "Pa 6d": {"electrons_per_atom": 2.8, "centre_eV": null, "lower_mark_eV": null, "upper_mark_eV": -0.8}, "Pa 5f": {"electrons_per_atom": 1.7, "centre_eV": -0.76, "lower_mark_eV": -2.1, "upper_mark_eV": -0.4}, "Se 4p": {"electrons_per_atom": 4.8, "centre_eV": -1.41, "lower_mark_eV": -3.5, "upper_mark_eV": -0.4}}, "shares_within_0.3_eV_of_the_valence_band_top_percent": {"Se 4p": 90, "Pa 5f": 3, "Hg 5d": 2, "Pa 6d": 1, "the rest": 4}, "shares_within_0.3_eV_of_the_conduction_band_bottom_percent": {"Pa 5f": 91, "Se 4p": 4, "the rest": 5}, "shares_of_the_highest_filled_state_percent": {"Se 4p": 96, "Hg 5d": 1, "the rest": 3}, "shares_of_the_lowest_empty_state_percent": {"Pa 5f": 98, "Se 4p": 1, "the rest": 1}}, "ground_state": {"method": "r²SCAN+rVV10", "program": "our DFT code", "energy_above_hull_meV_per_atom": 55, "magnetic_order": "none"}, "notes_on_the_results": {"notes": ["Part of Pa 6d lies far down, among the s bands, which pull its lower mark down to −11.9 eV, and can pull its centre too, which comes out at −3.47 eV, so neither is given as a value.", "The highest energy at which Cs 5p holds most of the states is −7.68 eV, and the next band begins 0.95 eV above that."]}, "run_times": {"this_property": ["Our DFT code, r²SCAN+rVV10 single point with density of states (12 atoms, 48 k-points, 567-point k-mesh for the density of states): 45 s on 16 vCPUs (Intel Xeon)."]}}